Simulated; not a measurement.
{"formula": "HfTa2Nb3", "space_group": "P4/mmm", "property": "plasma frequency and Fermi velocity", "method": {"name": "r²SCAN", "program": "The DFT code and BoltzTraP2 26.3.1", "known_error": "In our tests on 28 metals, its plasma frequencies missed the measured ones by 13% in the median and were mostly too high, most of all in the magnets Fe and FeSn, at 1.7 and 2.6 times the measured."}, "notes": ["BoltzTraP2 interpolated the bands from 1125 irreducible k-points. The sums over the Fermi surface are at 300 K, without spin–orbit coupling. The plasma frequency is Drude's, unscreened. All electrons are taken to have one mean free path λ, which isn't calculated. Correlations that make electrons heavier are left out."], "structure": {"cell": {"a": 3.335, "c": 10.084}, "sites": [["Hf", "1a", 0, 0, 0], ["Ta", "2g", 0, 0, 0.3364], ["Nb", "1d", 0.5, 0.5, 0.5], ["Nb", "2h", 0.5, 0.5, 0.1825]], "relaxed_in": "r²SCAN", "starting_structure": "a calculated one from the Alexandria database"}, "values": {"plasma_frequency_eV": 6.39, "rms_fermi_velocity_1e5_m_per_s": 4.21, "resistivity_times_mean_free_path_1e-16_ohm_m2": 5.56, "lowest_plasma_frequency_eV": 4.71, "highest_plasma_frequency_eV": 7.08, "resistivity_times_mean_free_path_along_best_axis_1e-16_ohm_m2": 4.57, "resistivity_times_mean_free_path_along_worst_axis_1e-16_ohm_m2": 9.76}, "ground_state": {"method": "r²SCAN", "program": "dft", "energy_above_hull_meV_per_atom": 52, "magnetic_order": "none"}, "notes_on_the_results": {"notes": ["The plasma frequency is 7.08 eV in the ab plane and 4.71 along c, with a root mean square of 6.39. On their own k-mesh, these sums have 1.65 states per eV and atom at the Fermi level.", "The resistivity times λ is 4.57 × 10⁻¹⁶ Ω m² in the ab plane and 9.76 along c, with a harmonic mean of 5.56."]}, "run_times": {"this_property": ["r²SCAN single point with band energies, 2 runs (6 atoms, 392 k-points): 13 s (bands at 72 k-points) and 19 s (bands at 180 k-points) on 4 vCPUs (AMD EPYC).", "r²SCAN single point with band energies, 5 runs (6 atoms, 392 k-points): from 8 s (bands at 429 k-points) to 14 s (bands at 1,125 k-points) on 16 vCPUs (AMD EPYC), summing to 54 s.", "BoltzTraP2, band interpolation and Boltzmann transport, 4 runs (6 atoms, 9 bands): from 7 s (72 irreducible k-points) to 16 s (1,125 irreducible k-points) on 4 vCPUs (AMD EPYC), summing to 38 s.", "Together these used 19 vCPU-minutes."]}}